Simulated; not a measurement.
{"formula": "BaMg2OsH8", "space_group": "P4_2/mmc", "property": "surface energy and band edges", "of": {"face": "(1 0 2)", "terminations": ["Ba, with 2 H at 0.68 Å beneath it as cut", "2 H, with Mg at 0.12 Å beneath it as cut"]}, "method": {"name": "r²SCAN on a slab", "program": "dft"}, "notes": ["The cut breaks 8.2 Ba–H (2.68 to 2.78 Å) and 8.2 Mg–H (1.95 to 2.12 Å) bonds per nm², besides 11.0 Ba–H (3.22 Å) and 2.7 Mg–H (2.53 Å) contacts, for the two new faces together.", "The slab's two sides differ, so its energy and stress are their means, and any pair of numbers is in the order of the terminations.", "The slab is bare and stoichiometric. A learned potential (PET-OMat) chose its cut.", "The values leave out spin–orbit coupling.", "The remaining notes are on the crystal's structure and ground state.", "The gap in r²SCAN is typically 20 to 30% too narrow, by our tests."], "caution": "Some of these results are doubtful; see the notes after them.", "values": {"mean_surface_energy_J_per_m2": null, "ionisation_energy_eV": null, "electron_affinity_eV": null}, "structure": {"cell": {"a": 4.964, "c": 10.809}, "sites": [["Ba", "2c", 0, 0.5, 0], ["Mg", "4i", 0, 0.5, 0.3604], ["Os", "2e", 0, 0, 0.25], ["H", "4g", 0, 0, 0.0936], ["H", "4k", 0.2498, 0.5, 0.5], ["H", "8n", 0.2436, 0.2436, 0.25]], "relaxed_in": "r²SCAN", "starting_structure": "a measured one from the Crystallography Open Database", "slab": {"atoms": 120, "thickness_A": 18.3, "surface_cell": {"a": 4.96, "b": 14.68, "gamma": 90.0}}}, "ground_state": {"method": "r²SCAN", "program": "dft", "energy_above_hull_meV_per_atom": 0, "magnetic_order": "none"}, "notes_on_the_results": {"notes": ["As cut, the slab has an electric field inside, from a polar cut or from charge that passes between its sides, and it wasn't relaxed. Another termination of this face needn't have one. Such a field tilts a slab's levels, and makes its energy depend on its thickness. So its figures are unreliable, and none is given as a value."], "on_the_method": {"known_error": "None applies, since it gives no value."}}, "run_times": {"this_property": ["The learned potential PET-OMat, first guess at the structure, which DFT may not use (24 atoms): 10 s on 4 vCPUs (AMD EPYC).", "The learned potential PET-OMat, screening and relaxations of candidate slabs, 3 runs (at most 128 atoms): from 1.8 min (1 face) to 8.4 min (12 faces) on 16 vCPUs, summing to 13 min.", "r²SCAN relaxation in a fixed cell, 6 runs (8 k-points, cell with vacuum): from 19 s (48 atoms, 6 steps) to 95 s (120 atoms, 8 steps) on 16 vCPUs (AMD EPYC), summing to 4.7 min.", "r²SCAN single point, 16 runs: from 8 s (48 atoms, 45 k-points) to 3.2 min (120 atoms, 44 k-points, cell with vacuum) on 16 vCPUs, summing to 14 min.", "r²SCAN single point, 3 runs: from 14 s (24 atoms, 70 k-points) to 46 s (48 atoms, 6 k-points, cell with vacuum) on 4 vCPUs, summing to 98 s.", "r²SCAN single point with band energies, 3 runs (cell with vacuum): from 41 s (96 atoms, 15 k-points, bands at 18 k-points) to 2.4 min (120 atoms, 10 k-points, bands at 18 k-points) on 16 vCPUs (AMD EPYC), summing to 4.4 min.", "r²SCAN single point with band energies, 2 runs (24 atoms, bands at 1 k-point): 9 s (36 k-points) and 26 s (75 k-points) on 4 vCPUs.", "HSE06 single point with band energies (24 atoms, 75 k-points, bands at 5 k-points): 24 s on 16 vCPUs (AMD EPYC).", "HSE06 single point, 3 runs (cell with vacuum): from 35 s (48 atoms, 6 k-points) to 89 s (72 atoms, 6 k-points) on 16 vCPUs (AMD EPYC), summing to 3.3 min.", "Together these used 11 vCPU-hours.", "These runs were for 5 cuts of its faces together."]}}